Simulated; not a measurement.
{"film": "Ni", "face": "Ni(111)", "precursor": "NiCl2", "co_reactants": ["Zn(C2H5)2"], "about": "A calculated cycle of thermal atomic layer deposition (ALD), in growth on one face of the film itself, so it says nothing of nucleation on another material. Its values are calculated, and use a measurement only where they say so. The precursor and the process may never have been tried, and volatility wasn't calculated. * marks an adsorbed species, (g) a gas and (s) a solid. Formulas show which atoms are joined, and no multiple bonds.", "caveat": "In rev-vdW-DF2's tests of this slab with Cl, CO and an adatom, a finer k-mesh than the energies' moved an energy of adsorption by up to 0.01 eV (0.8%), a wider cell (where the site was the same) by 0.007 eV (0.4%), and more held layers by 0.01 eV (0.6%), where the percentages are of those energies' mean size. r²SCAN+rVV10 makes the clean slab a stronger magnet than rev-vdW-DF2 does (0.81 μB an atom against 0.65), and can stand apart on it: counted from CH₄ and H₂, it puts a C atom 0.48 eV higher, against at most 0.13 on the pure metals without spin.", "series": ["Thermal ALD on Ni(111) with Zn(C2H5)2, in which the metal's precursor changes", "Thermal ALD on Ni(111) from NiCl2, in which the co-reactant changes", "Thermal ALD from NiCl2 and Zn(C2H5)2, in which the film or its face changes"], "conditions": "NiCl2 at 10 Pa for 2 s, then Zn(C2H5)2 at 100 Pa for 10 s, each followed by 5 s in vacuum. Single NiCl2 units are in equilibrium with larger molecules, which are taken to land as such units with no barrier.", "method": {"slab": "The slab was cut from the crystal at rev-vdW-DF2's lattice (a = 3.497 Å), and is 6.1 Å thick, with its lowest 50% of atoms held. It's a magnet in rev-vdW-DF2, with up to 0.7 μB on an atom, and the learned potentials that proposed its structures take no spin.", "dft": "Plane-wave PAW DFT in our DFT code. Each adsorbed fragment and each step was calculated alone on a slab about 11 to 14 Å wide. Learned potentials proposed poses and paths, and rev-vdW-DF2 gave the structures and the adsorbates' harmonic vibrations. r²SCAN+rVV10, optB88-vdW and RPBE are single points on those. optB88-vdW is close kin to rev-vdW-DF2, so their agreement shows little. RPBE has no dispersion, and can leave a molecule unbound on those structures, which acts as a false barrier to its landing, so its kinetics means little for bulky precursors.", "network": "The steps were listed by rule: the loss of each ligand, the scissions of small fragments, chosen transfers of H and of ligands, and the ways to volatile products. A step outside that list may be faster. A metal complex or silane that any of our cycles doses is taken only in the pose in which it lands, even where a step makes it on the face. Some have a form that is lower by 0.2 to about 2 eV, so such a step can be far too slow. No step here joins C* to C2*, which can matter. The co-reactant by itself runs on all this cycle's steps, which depend on the precursor's ligands, so its own deposit, and whether growth counts as self-limited, can differ greatly between cycles on one face.", "rates": "Harmonic transition-state theory, on the adsorbates' own modes less a saddle's lowest, with those under 50 cm⁻¹ raised to that, and ideal gases with their full entropy. There's no tunnelling, and equivalent paths count once. Diffusion and a molecule's landing in its adsorbed state are assumed to have no barrier. An atom joins or leaves a solid, with no barrier, as a bare adatom. On a flat face a lone one usually lies well above the solid, so the last ligand may leave more easily at a real step or island. A metal atom can also do so with one of the face's O, as at a kink, and in a further run with one halogen. Either can give etching, which may or may not be real. Where DFT's layers of a compound film's own elements, or of Al or Zn, gather into islands, atoms also pass straight between those and the solids, which can speed etching as well as growth, though a step's values are a lone adatom's. Other atoms first have to leave theirs.", "simulation": "Our own mean-field rate equations, with 15 sites a nm² and nothing fitted to measurements, ran from the clean face for up to 100 cycles. Residues can go on building up for thousands, so even a growth that isn't marked as still changing may later fall, or stop. By-products never return, one with a metal, Si or B but no C or H leaves no faster than its vapour pressure in that functional allows (where it isn't also a reactant, and the calculated solids and 100 Pa of O2 can make it up; RPBE's is often many powers of ten above the others', and can give false etching), and the face keeps its structure. In a cycle, residues stay on top and block the face, and a solid that their chemical potentials favour is only noted. The precursor was also run by itself, on the steps that all its cycles on this face share, and once more with its metal's carbides, nitrides, oxides and phosphides free to grow and one atomic layer of the film within reach. Any carbon of its own can also become graphite, with no barrier, in a third such run, and in no other. In those three its own O, and its N except on a nitride, are crowded as its other fragments are. No other solid has a surface of its own, so the model can miss the growth of an oxide that ends a real window. The cycles ended sooner only where they repeated exactly, or were very slow to integrate. Any others are marked as still changing if their deposit varied by over 5% plus 0.005 atoms a nm² in the last 30, unless they swing. A swing's mean can depend on the time steps. Bare foreign adatoms that are under 1e-20 a site name no solid, unless the face also holds islands of them, or bare carbon chains.", "crowding": "A fragment's binding weakens as in DFT's layers of it, or of one with the same two or more atoms other than H, and steeply beyond the densest, which a small cell can make too sharp for a large ligand. Any other, and NH3, is raised by the layer's spreading pressure times its van der Waals footprint, and if it's volatile by at most its binding. Any attraction in DFT's layers is left out, unless single atoms gather into islands. A gas with a calculated vapour pressure counts as volatile above 1e-4 Pa, a sharp switch that can itself start or stop the growth. Only this cycle's own layers lend their curves, so another cycle on this face may crowd the same fragment differently. A molecule that may lie on top of the layer takes almost no room, so one that evaporates slowly can pile up past a layer. A metal complex's saddle is raised as its reactants are, and any other by the mean of its two sides. There are no hydrogen bonds between unlike species, so NH3 and H2O are hindered too much. In 5678 of our rev-vdW-DF2 calculations of a fragment or a saddle in a layer of another, made after this rule was chosen, the mean rise was 0.52 eV, and 0.80 eV by this rule, whose mean error was 0.50 eV (77% of the rises' mean size). 40% of those layers were of O, CO, Cl or F, and 75% on pure metals. A full layer can jam, since a step's products need their whole size in it, which can give a false lack of growth. Growth can be very sensitive to those sizes: making one residue 7% smaller cut one cycle's a hundredfold, and giving fragments that differ only in H their own sizes, in place of one, moved some onsets by over 200 K, in several functionals alike. The model also assumes that H crowds only H, that bare metal atoms crowd only each other, that a co-reactant's own O, N, halogen, Si, B, Al or Zn species crowd only each other (but for O beside a halide or oxide precursor), and that all the rest crowd each other. In DFT's layers those groups do crowd each other. The assumption stands in for a real layer's defects and for reactions on top of it, so the groups' amounts can add up to more than a real face holds. One further run has a single group."}, "checks_against_measurements": ["This model missed our pass mark against published processes (70% of each outcome right, and temperatures within 50 K, better than guessing their median and 75% in order). So did an earlier version, whose cases guided its changes. It ran at its own doses, on flat faces, and is fitted to no case, but wasn't built blind to any. Growth counted, self-limited or not, at any temperature that the paper tried, unless one foreign solid stayed favoured. The figures are rev-vdW-DF2's. Its new cases are too few for a pass. Of 6 processes that grew the metal, it grew it in 3, but all of those are just old cases with one more dose. In 6 that grew an oxide or a nitride, it grew no metal, but nothing else either. For 7 precursors, its temperatures of decomposition were a mean 219 K from the published ones (42% of the absolute temperature; +162 K with its sign), or 120 K (23%; +40 K) if their carbon can become graphite, against 85 K for guessing their median. Many of the published ones are only upper bounds, and one is disputed. On the old cases, which are no test of the changes, it grew the metal in 19 of the 24 that did (RPBE in 4, and rev-vdW-DF2 in 2 if every adsorbate crowds every other), and wrongly in 3 of the 11 that didn't. It was off by 78 K (16%; +58 K) in 18 lowest reported temperatures of growth, against 47 K for guessing, and by 267 K (50%; +255 K) in 8 of decomposition, or 126 K (24%; +37 K) with graphite, against 86 K. Temperatures outside 50 to 650 °C count as those ends, and without graphite 9 of the 15 precursors didn't decompose below 650 °C. Most of the processes that grew the metal burn the ligands of Ru, Rh or Ir, and none confirms the model's growth from a chloride, or of a silicide or an aluminide.", "The model also missed our pass mark on published processes for Co, Cu, Ni, Pt, W and four nitrides, with no silicide or aluminide among them. They were listed beforehand, but the model was then changed after runs on closely related cycles, and a few weren't calculated. In rev-vdW-DF2 it grew the metal in 13 of 15 that did (7 if every adsorbate crowds every other, and 4 in RPBE), though two of those were only a Cu precursor's own decomposition. The count stayed at 13 until more of nitrogen's steps were added, which made it 14, but that came after these results had been seen, so the gain is no test. It grew the metal in just 2 of 12 more that had been set aside as poorer tests. It grew a conducting nitride in 2 of 10 that did, and only from 450 °C. Of 28 that gave an oxide, another nitride or nothing, it wrongly grew the conductor in 11 (4 with that crowding), and nothing in 14. With O₂ or O₃ as the only co-reactant, all 12 processes of Co, Cu, Ni and W really gave oxides, but it gave the metal in 7. It was off by a mean 122 K (23% of the absolute temperature; +89 K with its sign) in 11 lowest reported temperatures of growth, most of all on the nitrides, against 79 K for guessing their median. In 11 temperatures of decomposition, many only bounds and none on Cu or Ni, it was off by 264 K (51%; +264 K), or 135 K (26%; +84 K) with graphite, against 66 K. Those figures count as 650 °C the 2 that didn't grow below that, and the 7 that didn't decompose (1 with graphite).", "Against the tabulated enthalpies of 26 whole reactions of 12 precursors (halides, carbonyls and RuO₄), for each molecule of precursor, the mean absolute error was 1.57 eV (47% of the mean size) in rev-vdW-DF2, 1.59 (47%) in r²SCAN+rVV10, 1.94 (57%) in optB88-vdW and 1.76 (52%) in RPBE. Every one was too far uphill in every method, so the methods' spread doesn't show this error. VASP repeated three of them in all but RPBE, and was a further 0.05 to 0.36 eV uphill (2% to 13% of the error). In rev-vdW-DF2, 93 differences between them of over 0.3 eV (5.1 on average) were 15% off, and 95% had the right sign. So rev-vdW-DF2 missed our pass mark (0.5 eV and 15%). For 3 that burn two precursors' ligands, the mean absolute error was 5.53 eV (8.9% of the mean size) in rev-vdW-DF2, 4.46 (7.1%) in r²SCAN+rVV10, 5.67 (9.1%) in optB88-vdW and 4.88 (7.8%) in RPBE. So rev-vdW-DF2 missed our pass mark (the same).", "Against 15 barriers of small molecules on Ru, Rh, Ir and NiAl, derived from measurements (three are those of functionals that match molecular beams, one of them RPBE), the mean absolute error was 0.41 eV (46% of the mean size) in rev-vdW-DF2, 0.50 (55%) in r²SCAN+rVV10, 0.35 (39%) in optB88-vdW and 0.16 (18%) in RPBE. On average rev-vdW-DF2 put the 7 from the gas 0.56 eV (77%) too low, the 5 splittings on the surface 0.29 eV (31%) too low and the 3 recombinations 0.28 eV (22%) too high. In rev-vdW-DF2, 29 differences between them of over 0.2 eV (0.87 on average) were 58% off, and 86% had the right sign. So rev-vdW-DF2 missed our pass mark (0.2 eV and 25%, with differences under 50% off and 85% right in sign). RPBE met it. Trends between faces are barely tested. No measured case had a halogen, a precursor or a large ligand, or was on Mo or a silicide.", "Against 9 binding energies of H, O and small molecules on Ru, Rh and Ir, derived from measurements, the mean absolute error was 0.33 eV (29% of the mean size) in rev-vdW-DF2, 0.49 (43%) in r²SCAN+rVV10, 0.33 (29%) in optB88-vdW and 0.29 (25%) in RPBE. In rev-vdW-DF2, all of them were too strong. RPBE's error is mostly that of NH₃ and two alkanes, which it binds too weakly or not at all. In rev-vdW-DF2, 7 differences between them of over 0.2 eV (0.61 on average) were 25% off, and 100% had the right sign. So rev-vdW-DF2 missed our pass mark (0.2 eV and 25%, with differences under 50% off and 85% right in sign). Trends between faces are barely tested. No measured case had a halogen, a precursor or a large ligand, or was on Mo or a compound."], "this_network": {"fragments": 33, "steps": {"with a saddle": 40, "with no saddle on their lowest proposed path": 2, "with an estimated top": 3, "dropped, since a fragment of theirs falls apart by itself": 6, "left out for want of a value": 1}, "layers": 9, "left_out": ["Zn(C2H5)* + NiCl2* → Zn(C2H5)Cl* + NiCl*"]}, "how_steps_are_given": "Each functional's list is the reaction energy and the barrier (electronic, in eV), and log10 of the rate constant per second at 200, 300 and 400 °C. All are for the bare face, and count from reactants that lie apart, so crowding changes them. A rate is the constant times each reactant's coverage, and a landing's is for one site at its dose's pressure. The bonds and the prefactor are rev-vdW-DF2's, and the prefactor goes with the electronic barrier at 300 °C. The lists of fastest steps rank only scissions, chosen transfers and desorption, and not additions or most other reverse steps, which may be faster.", "cycle": {"simulation": "rev-vdW-DF2's at 175 °C", "outcome": "self-limited growth", "its last cycle's balance for each Ni atom, to two figures, without traces but with side reactions, which an endless supply of gas can make huge": "260 Zn(C2H5)2(g) + 0.46 [NiCl2]2(g) + 0.083 NiCl2(g) → Ni(s) + 0.79 Zn(C2H5)Cl(g) + 0.6 ZnCl2(g) + 260 Zn(g) + 530 C2H4(g) + 2.1 C2H6(g) + 0.46 C2H2(g) + 260 H2(g)", "doubt": "For its gases to leave at 175 °C, the model's crowding has to weaken their binding: C2H2's by at least 1.2 eV. On a real face they may stay, or react in another way.", "route": "One closed route along that cycle's net flows, for one unit of Ni. Others run beside it, so its net reaction needn't be the balance.", "net": {"reaction": "Zn(C2H5)2(g) + 1/2 [NiCl2]2(g) → Ni(s) + ZnCl2(g) + C2H4(g) + C2H6(g)", "electronic energy, and free energy at 200, 300 and 400 °C with each gas at 1 bar, in eV": {"rev-vdW-DF2": [-2.36, -3.12, -3.27, -3.41], "r²SCAN+rVV10": [-2.05, -2.81, -2.96, -3.1], "optB88-vdW": [-2.3, -3.06, -3.21, -3.36], "RPBE": [-2.21, -2.97, -3.12, -3.26]}, "agreement": "The functionals agree on the sign at 300 °C, where they differ by up to 0.31 eV, or 10% of its mean size.", "by_other_methods": {"about": "Enthalpy at 298 K, partly from measurement. The gases and the solid's free atoms are in each method, in Gaussians, with rev-vdW-DF2's vibrations. The atoms condense by their elements' measured enthalpies of sublimation (CRC Handbook, 2000), and a compound forms from its elements in rev-vdW-DF2. It has no spin–orbit coupling, whose lowering of a heavy atom would put deposition further downhill. No rate or simulation uses it. Against the tabulated enthalpies of 12 reductions of gaseous halides and oxides by H₂, the mean absolute error was 0.46 eV (20% of the mean size) in ωB97M-V, 0.55 (23%) in ωB97M(2) and 0.35 (15%) in CCSD(T). So ωB97M-V missed our pass mark (0.5 eV and 15%). On the 26 reactions by which the slabs' methods were checked, the mean absolute error was 0.72 eV (21% of the mean size) in ωB97M-V, 0.85 (25%) in ωB97M(2) and 0.32 (9.4%) in CCSD(T). On the 3 that burn ligands, the mean absolute error was 1.68 eV (2.7% of the mean size) in ωB97M-V, 1.68 (2.7%) in ωB97M(2) and 0.32 (2.1%) in CCSD(T) (on the 1 that gave a value). No scored case had Rh or Ir. The double hybrid ωB97M(2) can break down on Ni and Co complexes: it gives 4.0 eV for Ni(CO)4 → Ni + 4 CO, over twice CCSD(T)'s 1.9. No scored case had Co.", "enthalpy_at_25_°C_eV": {"ωB97M-V": -2.2, "ωB97M(2)": -1.93}}}, "doses": [{"dose": "NiCl2", "sum": "1/2 [NiCl2]2(g) + Zn* → Ni(s) + ZnCl2(g)", "steps": [{"step": "[NiCl2]2(g) → 2 NiCl2*", "times": "1/2", "rev-vdW-DF2": [-5.27, 0.0, 3.5, 2.4, 1.1], "r²SCAN+rVV10": [0.0], "optB88-vdW": [-5.24, 0.0, 3.4, 2.2, 0.9], "RPBE": [-3.0, 0.0, 0.0, -1.1, -2.0]}, {"step": "NiCl2* + Zn* → NiCl* + ZnCl*", "rev-vdW-DF2": [0.37, 7.2, 8.2, 8.9], "r²SCAN+rVV10": [0.32, 0.45, 8.1, 8.9, 9.5], "optB88-vdW": [0.33, 0.47, 7.9, 8.8, 9.4], "RPBE": [-0.14, 0.41, 8.5, 9.3, 9.8], "bonds_at_the_saddle": "Ni–Cl 3.01 Å, Cl–Zn 2.46 Å", "log10_prefactor": 12.9}, {"step": "NiCl* → Ni* + Cl*", "rev-vdW-DF2": [0.01, 0.23, 9.9, 10.4, 10.7], "r²SCAN+rVV10": [-0.02, 0.14, 10.9, 11.2, 11.4], "optB88-vdW": [0.05, 0.28, 9.5, 10.0, 10.4], "RPBE": [0.12, 0.37, 8.5, 9.1, 9.6], "bonds_at_the_saddle": "Ni–Cl 2.77 Å", "log10_prefactor": 12.4}, {"step": "ZnCl* + Cl* → ZnCl2*", "rev-vdW-DF2": [0.47, 0.52, 6.8, 7.8, 8.5], "r²SCAN+rVV10": [0.48, 0.5, 7.0, 8.0, 8.6], "optB88-vdW": [0.41, 0.47, 7.3, 8.2, 8.8], "RPBE": [0.67, 0.76, 4.2, 5.6, 6.6], "bonds_at_the_saddle": "Zn–Cl 2.49 Å", "log10_prefactor": 12.4}, {"step": "ZnCl2* → ZnCl2(g)", "rev-vdW-DF2": [1.69, 1.69, -2.0, 1.0, 3.1], "r²SCAN+rVV10": [2.07, 2.07, -6.0, -2.3, 0.2], "optB88-vdW": [1.75, 1.75, 0.4, 2.6], "RPBE": [0.55, 0.55, 10.1, 11.0, 11.6], "log10_prefactor": 15.8}, {"step": "Ni* → Ni(s)", "reaction_energy_eV": {"rev-vdW-DF2": -1.17, "r²SCAN+rVV10": -1.26, "optB88-vdW": -1.11, "RPBE": -1.05}}]}, {"dose": "Zn(C2H5)2", "sum": "Zn(C2H5)2(g) → Zn* + C2H4(g) + C2H6(g)", "steps": [{"step": "Zn(C2H5)2(g) → Zn(C2H5)2*", "rev-vdW-DF2": [-1.15, 0.0, 4.9, 4.8, 4.8], "r²SCAN+rVV10": [-1.48, 0.0, 4.9, 4.8, 4.8], "optB88-vdW": [-1.2, 0.0, 4.9, 4.8, 4.8], "RPBE": [0.25, 0.25, -1.7, -1.1, -0.7]}, {"step": "Zn(C2H5)2* → Zn(C2H5)* + C2H5*, with no saddle by assumption", "note": "Many starts of Zn(C2H5)2* fell apart as they relaxed on the learned potential PET-MAD, so the simulation lets it split and rejoin with no saddle, beside any path that has one. DFT didn't test that.", "reaction_energy_eV": {"rev-vdW-DF2": -0.9, "r²SCAN+rVV10": -0.8, "optB88-vdW": -0.83, "RPBE": -1.03}}, {"step": "Zn(C2H5)* → Zn* + C2H5*", "rev-vdW-DF2": [0.03, 0.73, 4.8, 6.1, 7.0], "r²SCAN+rVV10": [0.02, 0.7, 5.1, 6.3, 7.2], "optB88-vdW": [0.12, 0.75, 4.5, 5.8, 6.8], "RPBE": [0.61, 1.13, 0.5, 2.6, 4.0], "bonds_at_the_saddle": "Zn–C 2.18 Å", "log10_prefactor": 12.5}, {"step": "C2H5* → C2H4* + H*", "rev-vdW-DF2": [-0.36, 0.23, 11.4, 11.6, 11.8], "r²SCAN+rVV10": [-0.33, 0.29, 10.7, 11.0, 11.3], "optB88-vdW": [-0.3, 0.31, 10.4, 10.8, 11.1], "RPBE": [-0.17, 0.4, 9.6, 10.1, 10.5], "bonds_at_the_saddle": "C–H 1.47 Å", "log10_prefactor": 13.6}, {"step": "C2H5* + H* → C2H6*", "rev-vdW-DF2": [-0.05, 0.66, 6.3, 7.6, 8.5], "r²SCAN+rVV10": [0.05, 0.83, 4.4, 6.1, 7.2], "optB88-vdW": [-0.21, 0.6, 7.0, 8.2, 9.0], "RPBE": [-0.59, 0.48, 8.3, 9.2, 9.9], "bonds_at_the_saddle": "C–H 1.59 Å", "log10_prefactor": 13.4}, {"step": "C2H4* → C2H4(g)", "rev-vdW-DF2": [1.1, 1.1, 5.0, 7.0, 8.3], "r²SCAN+rVV10": [1.29, 1.29, 3.0, 5.3, 6.9], "optB88-vdW": [1.01, 1.01, 5.9, 7.8, 9.0], "RPBE": [0.24, 0.24, 13.0, 13.1, 13.1], "log10_prefactor": 16.7}, {"step": "C2H6* → C2H6(g)", "rev-vdW-DF2": [0.24, 0.24, 11.7, 12.0, 12.2], "r²SCAN+rVV10": [0.3, 0.3, 11.0, 11.4, 11.7], "optB88-vdW": [0.3, 0.3, 11.0, 11.4, 11.7], "RPBE": [-0.17, 0.0, 13.0, 13.1, 13.1], "log10_prefactor": 14.1}]}]}, "competing_reactions": {"fastest_steps_of_each_reactant_and_ligand": {"NiCl2*": [{"step": "NiCl2* → NiCl* + Cl*", "rev-vdW-DF2": [0.14, 0.32, 9.3, 9.8, 10.3], "r²SCAN+rVV10": [0.07, 0.27, 9.8, 10.3, 10.6], "optB88-vdW": [0.14, 0.32, 9.3, 9.9, 10.3], "RPBE": [0.12, 0.31, 9.4, 10.0, 10.4], "bonds_at_the_saddle": "Ni–Cl 2.81 Å", "log10_prefactor": 12.7}, {"step": "NiCl2* + Zn* → NiCl* + ZnCl*", "values": "as above"}, {"step": "NiCl2* + H* → NiCl* + HCl*", "note": "Its top is the highest of several saddles.", "rev-vdW-DF2": [1.83, 1.87, -5.4, -1.8, 0.7], "r²SCAN+rVV10": [2.04, 2.1, -7.9, -3.9, -1.1], "optB88-vdW": [1.77, 1.78, -4.5, -1.0], "RPBE": [1.53, 1.53, -1.3, 1.8, 3.9], "bonds_at_the_saddle": "Ni–Cl 3.53 Å, Cl–H 1.30 Å", "log10_prefactor": 14.6}, {"step": "NiCl2* → NiCl2(g)", "rev-vdW-DF2": [3.18, 3.18, -16.5, -10.7, -6.7], "r²SCAN+rVV10": [3.24, 3.24, -17.1, -11.3, -7.2], "optB88-vdW": [3.14, 3.14, -16.1, -10.4, -6.4], "RPBE": [1.83, 1.83, -2.2, 1.1, 3.3], "log10_prefactor": 17.2}], "Zn(C2H5)2*": [{"step": "Zn(C2H5)2* → Zn(C2H5)* + C2H5*", "note": "Its lowest proposed path had no saddle. Any further barrier is the height of a pose on that path over the lowest one.", "rev-vdW-DF2": [-0.9, 0.04, 11.6, 11.6, 11.7], "r²SCAN+rVV10": [-0.8, 0.06, 11.3, 11.4, 11.5], "optB88-vdW": [-0.83, 0.06, 11.3, 11.4, 11.5], "RPBE": [-1.03, 0.15, 10.4, 10.7, 10.8], "log10_prefactor": 12.0}, {"step": "Zn(C2H5)2* → Zn(C2H5)2(g)", "rev-vdW-DF2": [1.15, 1.15, 4.7, 6.7, 8.1], "r²SCAN+rVV10": [1.48, 1.48, 1.1, 3.8, 5.7], "optB88-vdW": [1.2, 1.2, 4.1, 6.3, 7.8], "RPBE": [-0.25, 0.0, 13.0, 13.1, 13.1], "log10_prefactor": 16.8}], "C2H5*": [{"step": "C2H5* → C2H4* + H*", "values": "as above"}, {"step": "C2H5* → CH3CH* + H*", "rev-vdW-DF2": [-0.27, 0.41, 9.8, 10.4, 10.8], "r²SCAN+rVV10": [-0.15, 0.5, 8.8, 9.6, 10.1], "optB88-vdW": [-0.22, 0.47, 9.2, 9.9, 10.4], "RPBE": [-0.19, 0.48, 9.1, 9.8, 10.3], "bonds_at_the_saddle": "C–H 1.61 Å", "log10_prefactor": 14.0}, {"step": "C2H5* → CH2* + CH3*", "rev-vdW-DF2": [0.04, 0.95, 4.1, 5.8, 7.0], "r²SCAN+rVV10": [0.05, 1.1, 2.6, 4.5, 5.9], "optB88-vdW": [0.13, 0.97, 3.9, 5.6, 6.8], "RPBE": [0.29, 1.07, 2.9, 4.7, 6.1], "bonds_at_the_saddle": "C–C 2.08 Å", "log10_prefactor": 14.2}]}, "the_precursor_alone": {"about": "One dose and purge of the precursor on the clean face at 400 °C, in rev-vdW-DF2's simulation.", "gases_given_off_less_taken_up_per_nm2": {"NiCl2(g)": -6.2, "Cl2(g)": 2.3, "[NiCl2]2(g)": -0.019}, "left_on_each_nm2": {"Cl*": 7.7}, "doubt": "For its gases to leave at 400 °C, the model's crowding has to weaken their binding: Cl2's by at least 2.2 eV. On a real face they may stay, or react in another way.", "one_of_its_routes": "NiCl2(g) → Ni(s) + 2 Cl*", "steps": [{"step": "NiCl2(g) → NiCl2*", "rev-vdW-DF2": [-3.18, 0.0, 3.4, 3.8, 3.8], "r²SCAN+rVV10": [-3.24, 0.0, 3.2, 3.8, 3.8], "optB88-vdW": [-3.14, 0.0, 3.5, 3.8, 3.8], "RPBE": [-1.83, 0.0, 3.9, 3.8, 3.8]}, {"step": "NiCl2* → NiCl* + Cl*", "values": "as above"}, {"step": "NiCl* → Ni* + Cl*", "values": "as above"}, {"step": "Ni* → Ni(s)", "values": "as above"}]}, "by_thermodynamics": {"about": "Each reactant's most favourable overall reaction by itself or with the film, whatever its rate, among the calculated solids and this network's gases, by rev-vdW-DF2's free energy at 300 °C.", "NiCl2": {"reaction": "NiCl2(g) → NiCl2(s)", "electronic energy, and free energy at 200, 300 and 400 °C with each gas at 1 bar, in eV": {"rev-vdW-DF2": [-2.03, -1.04, -0.84, -0.64], "r²SCAN+rVV10": [-2.61, -1.61, -1.41, -1.22], "optB88-vdW": [-2.18, -1.18, -0.99, -0.79], "RPBE": [-0.91, 0.09, 0.29, 0.48]}, "agreement": "The functionals disagree on the sign at 300 °C, where they differ by up to 1.70 eV, or 193% of its mean size."}, "Zn(C2H5)2": {"reaction": "Ni(s) + Zn(C2H5)2(g) → NiZn(s) + 3/2 C(s) + 5/2 CH4(g)", "electronic energy, and free energy at 200, 300 and 400 °C with each gas at 1 bar, in eV": {"rev-vdW-DF2": [-2.79, -3.54, -3.67, -3.81], "r²SCAN+rVV10": [-2.99, -3.74, -3.87, -4.01], "optB88-vdW": [-2.77, -3.52, -3.66, -3.79], "RPBE": [-2.32, -3.06, -3.2, -3.33]}, "agreement": "The functionals agree on the sign at 300 °C, where they differ by up to 0.67 eV, or 19% of its mean size."}}, "decomposition_in_the_gas": {"method": "Single points in Gaussian bases in our DFT code, on PBE0-D3(BJ) structures, for the single steps that a search with the learned potential OrbMol-v2 found likeliest. Saddles have transition-state theory's rates, and bonds that break without one a ceiling, from rejoining at every collision. The rates are for 10 Pa of the vapour in 100 Pa of N2, and are forward ones alone, so less is lost where the products rejoin. Surfaces, chains and routes of several steps aren't counted, and can be far faster. Against 5 measured rates of silanes' and aluminium alkyls' eliminations at high pressure, the rates were off by a mean factor of 18.1 in ωB97M-V, 19.8 in PBE0-D3(BJ) and 86.0 in r²SCAN-D4. As free-energy barriers, in ωB97M-V, 8 differences between them of over 0.2 eV (0.68 on average) were 29% off, and 100% had the right sign. So ωB97M-V missed our pass mark (tenfold, with differences under 50% off and 85% right in sign). No transition metal's rate was checked, nor the slowing at low pressure. These rates aren't in the simulation.", "NiCl2": {"fastest_at_400_°C": "NiCl2 → NiCl + Cl", "doubts": ["These are the rates of the route through single NiCl2 alone, and neither the vapour's rate nor a ceiling on it: at 300 °C it's mostly oligomers, which may decompose far faster by themselves."], "log10 of the calculated channels' forward rate per second at 200, 300 and 400 °C": {"ωB97M-V": [-29.8, -21.9, -16.8], "PBE0-D3(BJ)": [-31.4, -23.2, -17.9], "r²SCAN-D4": [-35.1, -26.2, -20.6], "ωB97M(2)": [-28.6, -20.9, -16.0], "CCSD(T)": [-32.5, -24.1, -18.7]}, "notes_on_the_results": {"doubts": ["The splitting of Ni2Cl4 isn't counted as decomposition. In ωB97M-V, under 0.1% of the formula units in 10 Pa are single NiCl2 at 100 °C, and 96.7% at 400 °C. The total lacks their reactions with each other, and the oligomers' own channels."]}}, "Zn(C2H5)2": {"fastest_at_400_°C": "Zn(C2H5)2 → Zn(C2H5) + C2H5", "doubts": ["The total lacks Zn(C2H5)2 → Zn(CH3CH) + C2H6, which has no rate but may be faster."], "log10 of a ceiling on the calculated channels' forward rate per second at 200, 300 and 400 °C": {"ωB97M-V": [-8.5, -4.7, -1.7], "PBE0-D3(BJ)": [-8.0, -4.0, -0.7], "r²SCAN-D4": [-6.4, -2.9, 0.0], "ωB97M(2)": [-8.7, -5.0, -2.1], "CCSD(T)": [-8.4, -4.7, -2.1]}}}}, "simulated_growth": {"about": "Simulated every 25 °C. Growth is the metal's atoms a nm² in the last cycle, and counts from 0.15. It's unlimited, as in chemical vapour deposition, if it's over 30 or if a dose of the precursor by itself still deposits over a quarter as much after 200 to 1,900 s of it, on the shared steps, which lack any traps or routes that this cycle's add. That deposit may then still be changing, by tenfold or more. What one reactant deposits otherwise is named at about that share, and etching is a net loss of the metal. Such rates assume an endless supply of gas. Self-limited growth needn't be saturated, since the cycle may clear the residues that stop a reactant by itself. A window is where growth is self-limited, the metal's share of the deposit is within 9 at.% of the film's, the precursor doesn't go on depositing with its residues, and no foreign solid is named. One is named only if it's favoured at the end of every dose (in unlimited growth, of the precursor's), among the elements and the incomplete set of compounds, nearly all binary, that were calculated. The face also has to hold over one atom a nm² of each of its foreign elements, even if only in whole ligands, so a solid may be favoured within a window too. Of several, the one that gains most for each of its atoms is named, though another may be more stable. Where the cycles swing, and no solid passes that test in all of them, one that passes it in over half of them is named. All four functionals put every checked deposition from a halide, a carbonyl or RuO4 too far uphill, by about half of its enthalpy's mean size, so a lack of growth, or etching, may be false even where they agree.", "doubt": "For this halide the functionals may err downhill. rev-vdW-DF2's enthalpy of NiCl2(g) → Ni(s) + Cl2(g) at 25 °C is 0.29 eV, 63% under CCSD(T)'s 0.78 (which uses the metal's measured sublimation), and optB88-vdW's is near it. So their growth, above all by the precursor alone, may be false or begin too cold. Zn or ZnCl2 leaves as fast as its vapour pressure in the model allows at 50 to 175 °C in rev-vdW-DF2; 150 to 650 °C in r²SCAN+rVV10; 75 to 175 °C in optB88-vdW. That rate is an upper bound, and the pressure can be several powers of ten off, so any etching, onset or end of growth there is unsure. In rev-vdW-DF2 NiCl2's dose is over 10,000 times its vapour pressure at 50 to 275 °C, so it would probably just condense there. The model doesn't let it, so any growth there may be false. At 150 °C in rev-vdW-DF2 growth counts as unlimited only because it's over 30 atoms a nm². It may be saturated, since one layer of Zn can reduce about 45 of a monohalide. Growth counts as self-limited at 175 to 350 °C in rev-vdW-DF2, though it's unlimited at a lower temperature. Only thresholds tell the two apart, so it may still rise in step with the dose. At 50 °C in rev-vdW-DF2 the cycles don't settle, but swing, and their mean is given. Such swings need the model's uniform layer, and may not be real.", "rev-vdW-DF2": {"outcomes": {"50 °C": "growth, off the film's composition, with solid C favoured; the co-reactant by itself, from the clean face, goes on depositing its own metal", "75 to 100 °C": "the cycles deposit an excess of the co-reactant's metal, off the film's composition, with solid C favoured; the co-reactant by itself, from the clean face, goes on depositing its own metal", "125 °C": "unlimited growth, off the film's composition, with solid C favoured; the co-reactant by itself, from the clean face, goes on depositing its own metal", "150 °C": "unlimited growth, off the film's composition, with solid C favoured", "175 °C": "self-limited growth", "200 to 350 °C": "self-limited growth, with solid C favoured", "375 to 650 °C": "unlimited growth, with solid C favoured"}, "°C": [100, 150, 200, 250, 300, 350, 400], "Ni in a cycle": [9.5, 35, 18, 15, 4.8, 1.7, 1.6], "Zn in a cycle": [1000, 280, 0, 0, 0, 0, 0], "Ni from the precursor alone": [0.02, 0, 0, 0, 0.053, 0.41, 2.3], "atoms from Zn(C2H5)2 alone, in one dose after a long exposure of the clean face": [61, 0, 0, 0, 0, 0, 0], "where_the_layer_swings_from_cycle_to_cycle_so_that_the_last_ones'_mean_is_given": "50 °C"}, "r²SCAN+rVV10": {"outcomes": {"50 to 200 °C": "the cycles deposit an excess of the co-reactant's metal, off the film's composition, with solid C favoured; the co-reactant by itself, from the clean face, goes on depositing its own metal", "225 to 525 °C": "unlimited growth, off the film's composition, with solid C favoured; the co-reactant by itself, from the clean face, goes on depositing its own metal", "550 to 625 °C": "the cycles deposit an excess of the co-reactant's metal, off the film's composition, with solid C favoured; the co-reactant by itself, from the clean face, goes on depositing its own metal", "650 °C": "unlimited growth, with solid C favoured"}, "°C": [100, 150, 200, 250, 300, 350, 400], "Ni in a cycle": [5.0, 6.1, 21, 38, 36, 36, 36], "Zn in a cycle": [1800, 13000, 53000, 160000, 440000, 1200000, 2700000], "Ni from the precursor alone": [0.013, 0, 0, 0, 0, 0, 0], "atoms from Zn(C2H5)2 alone, in one dose after a long exposure of the clean face": [1700, 13000, 53000, 160000, 440000, 1200000, 2700000]}, "optB88-vdW": {"outcomes": {"50 °C": "no growth of Ni, with solid C favoured; the co-reactant by itself, from the clean face, goes on depositing its own metal", "75 to 100 °C": "the cycles deposit an excess of the co-reactant's metal, off the film's composition, with solid C favoured", "125 to 350 °C": "self-limited growth, with solid C favoured", "375 to 650 °C": "unlimited growth, with solid C favoured"}, "°C": [100, 150, 200, 250, 300, 350, 400], "Ni in a cycle": [5.0, 12, 17, 13, 2.2, 1.7, 1.2], "Zn in a cycle": [120, 0, 0, 0, 0, 0, 0], "Ni from the precursor alone": [0.017, 0, 0, 0, 0.028, 0.22, 1.1], "at_50_°C_where_the_cycles_give_no_growth": {"left_on_each_nm2": {"Zn*": 18, "ZnCl*": 5.6, "CH3C*": 4.5, "Cl*": 1.3}, "most_limiting_step": "None was confirmed. Making NiCl* → Ni* + Cl* ten times faster both ways raises the growth a few cycles later from 0.003 to 0.021, the most of 4 tried that pile up no residue, but that gain fades. Over the last 20 of 200 more cycles the mean growth is 0.0016 with that haste, and 0.0015 without. No other step was followed so long."}}, "RPBE": {"outcomes": {"50 to 75 °C": "no growth of Ni", "100 to 175 °C": "self-limited growth", "200 to 425 °C": "self-limited growth, with solid C favoured", "450 to 625 °C": "no growth of Ni, with solid C favoured", "650 °C": "unlimited growth, with solid C favoured"}, "°C": [100, 150, 200, 250, 300, 350, 400], "Ni in a cycle": [0.22, 0.62, 1.1, 1.6, 1.2, 0.82, 0.35], "Ni from the precursor alone": [0, 0, 0, 0, 0, 0, 0], "at_75_°C_where_the_cycles_give_no_growth": {"left_on_each_nm2": {"Cl*": 5.4}, "most_limiting_step": "Zn(C2H5)2* → Zn(C2H5)* + C2H5*, in the dose and purge of Zn(C2H5)2. Its barrier on the bare face is 0.00 eV. Made ten times faster both ways, it raises the growth a few cycles later from 0.074 to 0.13, the most of 11 tried that pile up no residue. Over the last 20 of 200 more cycles the mean growth is 0.13 with that haste, and 0.074 without."}}, "rev-vdW-DF2, if every adsorbate crowds every other": {"50 to 75 °C": "no growth of Ni", "100 to 125 °C": "self-limited growth, with solid NiZn favoured", "150 to 175 °C": "self-limited growth", "200 to 225 °C": "no growth of Ni, with solid NiCl2 favoured", "250 to 275 °C": "no growth of Ni", "300 to 650 °C": "unlimited growth, with solid C favoured"}, "rev-vdW-DF2, if a metal atom can join or leave the film with one halogen, as at a kink": {"50 to 100 °C": "the cycles deposit an excess of the co-reactant's metal, off the film's composition, with solid C favoured; the co-reactant by itself, from the clean face, goes on depositing its own metal", "125 °C": "unlimited growth, off the film's composition, with solid C favoured; the co-reactant by itself, from the clean face, goes on depositing its own metal", "150 °C": "unlimited growth, off the film's composition, with solid C favoured", "175 °C": "self-limited growth", "200 to 300 °C": "self-limited growth, with solid C favoured", "325 to 650 °C": "unlimited growth, with solid C favoured"}}, "one_simulated_cycle": {"about": "Cycle 3 of rev-vdW-DF2's simulation at 175 °C, on each nm². Only the largest amounts are given.", "doses": [{"dose": "NiCl2", "gases_given_off_less_taken_up": {"ZnCl2(g)": 13, "[NiCl2]2(g)": -9.7, "C2H2(g)": 5.8, "Zn(C2H5)Cl(g)": 3.7, "NiCl2(g)": -1.8, "H2(g)": 0.29, "C2H4(g)": 0.19}, "left_after_its_purge": {"Cl*": 8.2, "ZnCl2*": 2.5}}, {"dose": "Zn(C2H5)2", "gases_given_off_less_taken_up": {"C2H4(g)": 11000, "Zn(C2H5)2(g)": -5600, "Zn(g)": 5600, "H2(g)": 5600, "C2H6(g)": 44, "Zn(C2H5)Cl(g)": 13, "C2H2(g)": 3.9}, "left_after_its_purge": {"Zn*": 15, "Zn(C2H5)*": 3.9, "CH3C*": 2.2, "C2H2*": 1.8, "CHC*": 1.8, "H*": 0.052}}]}, "simulated_window_up_to_400_°C": {"rev-vdW-DF2": "175 °C", "r²SCAN+rVV10": "none", "optB88-vdW": "none", "RPBE": "100 to 175 °C", "agreement": "The functionals disagree on whether there is one.", "rev-vdW-DF2, if every adsorbate crowds every other": "150 to 175 °C", "rev-vdW-DF2, if the steps whose tops weren't found have no barrier": "175 °C", "rev-vdW-DF2, if a metal atom can join or leave the film with one halogen, as at a kink": "175 °C", "caveat": "Within rev-vdW-DF2's window, a long dose of the precursor by itself favours solid NiCl2. So it would condense at this pressure.", "solids_within_a_cycle": "At 175 °C rev-vdW-DF2 favours solid C after Zn(C2H5)2, by 1.04 eV an atom. The model keeps such atoms on top, for another dose to remove, so a real film may be less pure, or that solid.", "self-limited growth, without the window's other conditions": {"rev-vdW-DF2": "175 to 350 °C", "r²SCAN+rVV10": "none", "optB88-vdW": "125 to 350 °C", "RPBE": "100 to 400 °C"}}}